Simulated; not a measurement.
{"series": "Fe on Ga's site in different crystals", "what_changes": "the host, in order of its band gap", "about": "These values are gathered from the members' own records, and the series may have further members that aren't given here. A pair of members is compared in the methods that have both. The methods disagree on it if two put it in opposite orders, each by more than any stated margin, and it's otherwise too close to tell if one is within that margin. Signs are counted likewise. A percentage is null where the mean size is within the margin. Agreement between methods doesn't show that they're right.", "quantities": [{"quantity": "the donor level, at which it stops being positive, in eV below the conduction-band bottom", "methods_and_checks": ["Each member is one guest atom in a supercell at one k-point, corrected for the cell's size, and usually by a larger cell in r²SCAN, which in narrow gaps has four. With VASP its structures were searched for in PBEsol and relaxed in r²SCAN, with rVV10 where that is named. The hybrids HSE06 and DD-RSH-CAM, in our DFT code, start mainly from those and from each other's, and r²SCAN's levels are set against HSE06's band edges, so the three aren't independent. Spin–orbit coupling is left out. Where an element has several sites, members may be on different ones. A value that isn't settled is left out, and the members' own records have further doubts. On 104 measured levels r²SCAN was 14% of the gap off on average, which passed our mark. It missed on 3d metals on a site and in Ge. On 105 measured levels HSE06 was 13% of the gap off on average, which passed our mark. It missed on 3d metals on a site, on interstitials and in Ge. On 98 measured levels DD-RSH-CAM was 16% of the gap off on average, which passed our mark. It missed on 3d metals on a site, on interstitials, in Ge, on single acceptors, on interstitial hydrogen and on 3d metals. The tests of the method as it's run here weren't blind: the calculation, and our rules for which values count, were refined after results on those cases had been seen, though nothing was fitted to them. In earlier blind tests against measurement, all three passed our mark on hydrogen and missed it on single donors, and r²SCAN passed it on 3d metals and missed it on single acceptors. A level in the gap is never negative, so the tally of signs says nothing here."], "members": [{"member": "GaSb (F-43m)", "note": "None was found in r²SCAN+rVV10 and DD-RSH-CAM. None is counted, though there may be one, in HSE06."}, {"member": "GaAlSb2 (P-4m2)", "note": "None was found in each method."}, {"member": "GaAs (F-43m)", "note": "None was found in each method."}, {"member": "Ga7AlAs8 (F-43m)", "note": "None was found in each method."}, {"member": "Ga3AlAs4 (P-43m)", "note": "None was found in each method."}, {"member": "GaAlAs2 (P-4m2)", "note": "None was found in each method."}, {"member": "ZnInGaO4 (R3m)", "r²SCAN": 1.67, "HSE06": 2.28, "DD-RSH-CAM": 3.23}, {"member": "GaP (F-43m)", "note": "None was found in each method."}, {"member": "Ga3AlP4 (P-43m)", "note": "None was found in HSE06 and DD-RSH-CAM. None is counted, though there may be one, in r²SCAN."}, {"member": "GaAl3P4 (P-43m)", "note": "None was found in each method."}, {"member": "GaN (P6_3mc)", "r²SCAN": 2.68, "HSE06": 3.19, "DD-RSH-CAM": 3.55}, {"member": "Ga2O3 (C2/m)", "note": "It is (+2/0) in DD-RSH-CAM.", "r²SCAN": 2.83, "HSE06": 3.57, "DD-RSH-CAM": 4.42}, {"member": "Ga2O3 (R-3c)", "note": "It has no larger supercell.", "r²SCAN": 3.04, "HSE06": 3.68, "DD-RSH-CAM": 4.63}, {"member": "GaAl7N8 (Cm)", "r²SCAN": 4.33, "HSE06": 4.88, "DD-RSH-CAM": 5.48}], "agreement": {"margin": 0.05, "all methods": {"on_each_member's_sign": {"agree": 5, "disagree": 0}, "on_each_pair's_order": {"agree": 10, "disagree": 0}}, "HSE06 against r²SCAN": {"on_each_member's_sign": {"agree": 5, "disagree": 0}, "on_each_pair's_order": {"agree": 10, "disagree": 0}, "mean_difference": 0.61, "mean_absolute_difference_as_percent_of_the_mean_size": 21.0, "mean_absolute_difference_in_changes_between_members_as_percent_of_their_mean_size": 9.7}, "DD-RSH-CAM against r²SCAN": {"on_each_member's_sign": {"agree": 5, "disagree": 0}, "on_each_pair's_order": {"agree": 10, "disagree": 0}, "mean_difference": 1.35, "mean_absolute_difference_as_percent_of_the_mean_size": 46.5, "mean_absolute_difference_in_changes_between_members_as_percent_of_their_mean_size": 33.1}}}, {"quantity": "the acceptor level, at which it turns negative, in eV above the valence-band top", "methods_and_checks": ["Each member is one guest atom in a supercell at one k-point, corrected for the cell's size, and usually by a larger cell in r²SCAN, which in narrow gaps has four. With VASP its structures were searched for in PBEsol and relaxed in r²SCAN, with rVV10 where that is named. The hybrids HSE06 and DD-RSH-CAM, in our DFT code, start mainly from those and from each other's, and r²SCAN's levels are set against HSE06's band edges, so the three aren't independent. Spin–orbit coupling is left out. Where an element has several sites, members may be on different ones. A value that isn't settled is left out, and the members' own records have further doubts. On 104 measured levels r²SCAN was 14% of the gap off on average, which passed our mark. It missed on 3d metals on a site and in Ge. On 105 measured levels HSE06 was 13% of the gap off on average, which passed our mark. It missed on 3d metals on a site, on interstitials and in Ge. On 98 measured levels DD-RSH-CAM was 16% of the gap off on average, which passed our mark. It missed on 3d metals on a site, on interstitials, in Ge, on single acceptors, on interstitial hydrogen and on 3d metals. The tests of the method as it's run here weren't blind: the calculation, and our rules for which values count, were refined after results on those cases had been seen, though nothing was fitted to them. In earlier blind tests against measurement, all three passed our mark on hydrogen and missed it on single donors, and r²SCAN passed it on 3d metals and missed it on single acceptors. A level in the gap is never negative, so the tally of signs says nothing here."], "members": [{"member": "GaSb (F-43m)", "note": "A spread carrier makes it less sure in DD-RSH-CAM. It isn't settled in HSE06.", "r²SCAN+rVV10": 0.31, "DD-RSH-CAM": 0.02}, {"member": "GaAlSb2 (P-4m2)", "note": "A spread carrier makes it less sure in DD-RSH-CAM.", "r²SCAN+rVV10": 0.52, "HSE06": 0.1, "DD-RSH-CAM": 0.18}, {"member": "GaAs (F-43m)", "r²SCAN": 0.66, "HSE06": 0.37, "DD-RSH-CAM": 0.42}, {"member": "Ga7AlAs8 (F-43m)", "r²SCAN": 0.74, "HSE06": 0.42, "DD-RSH-CAM": 0.44}, {"member": "Ga3AlAs4 (P-43m)", "r²SCAN": 0.78, "HSE06": 0.45, "DD-RSH-CAM": 0.49}, {"member": "GaAlAs2 (P-4m2)", "r²SCAN": 0.92, "HSE06": 0.56, "DD-RSH-CAM": 0.58}, {"member": "ZnInGaO4 (R3m)", "note": "None was found in each method."}, {"member": "GaP (F-43m)", "r²SCAN": 0.95, "HSE06": 0.68, "DD-RSH-CAM": 0.86}, {"member": "Ga3AlP4 (P-43m)", "r²SCAN": 1.06, "HSE06": 0.77, "DD-RSH-CAM": 0.94}, {"member": "GaAl3P4 (P-43m)", "r²SCAN": 1.38, "HSE06": 1.02, "DD-RSH-CAM": 1.17}, {"member": "GaN (P6_3mc)", "r²SCAN": 3.04, "HSE06": 2.72, "DD-RSH-CAM": 3.43}, {"member": "Ga2O3 (C2/m)", "r²SCAN": 4.0, "HSE06": 3.75, "DD-RSH-CAM": 5.22}, {"member": "Ga2O3 (R-3c)", "note": "It has no larger supercell.", "r²SCAN": 4.19, "HSE06": 3.87, "DD-RSH-CAM": 5.11}, {"member": "GaAl7N8 (Cm)", "r²SCAN": 3.68, "HSE06": 3.29, "DD-RSH-CAM": 4.14}], "agreement": {"margin": 0.05, "all methods": {"on_each_member's_sign": {"agree": 12, "disagree": 0, "too_close_to_tell": 1}, "on_each_pair's_order": {"agree": 63, "disagree": 1, "too_close_to_tell": 3}}, "HSE06 against DD-RSH-CAM": {"on_each_member's_sign": {"agree": 12, "disagree": 0}, "on_each_pair's_order": {"agree": 63, "disagree": 1, "too_close_to_tell": 2}, "mean_difference": -0.415, "mean_absolute_difference_as_percent_of_the_mean_size": 21.7, "mean_absolute_difference_in_changes_between_members_as_percent_of_their_mean_size": 25.9}, "r²SCAN against DD-RSH-CAM": {"on_each_member's_sign": {"agree": 11, "disagree": 0}, "on_each_pair's_order": {"agree": 51, "disagree": 1, "too_close_to_tell": 3}, "mean_difference": -0.127, "mean_absolute_difference_as_percent_of_the_mean_size": 20.1, "mean_absolute_difference_in_changes_between_members_as_percent_of_their_mean_size": 27.3}, "r²SCAN+rVV10 against DD-RSH-CAM": {"on_each_member's_sign": {"agree": 1, "disagree": 0, "too_close_to_tell": 1}, "on_each_pair's_order": {"agree": 1, "disagree": 0}, "mean_difference": 0.315, "mean_absolute_difference_as_percent_of_the_mean_size": 315.0, "mean_absolute_difference_in_changes_between_members_as_percent_of_their_mean_size": 31.3}}}, {"quantity": "formation energy from the elements at 0 K, with the Fermi level in mid-gap, in eV", "methods_and_checks": ["The guest comes from its element at 0 K, and any atom that it replaces returns to its own, so no compound limits their chemical potentials. The Fermi level is in the middle of HSE06's gap, and each method has its own lowest charge there. The elements have r²SCAN's structures and magnetic orders in each method, but for weak moments and moves worth under 0.05 eV, and any change that r²SCAN found in a larger supercell is added in each. Unless it's noted otherwise, the r²SCAN and rev-vdW-DF2 values are VASP's, shifted by our DFT code's difference from it on single points in r²SCAN. The HSE06 value comes from the same code and supercells as its levels, with no dispersion forces. The rev-vdW-DF2 value comes from single points in VASP on r²SCAN's structures and spins, at each charge within 0.5 eV of the lowest in r²SCAN. HSE06's and rev-vdW-DF2's formation energies haven't been checked against measurements."], "members": [{"member": "GaSb (F-43m)", "r²SCAN+rVV10": 1.59, "rev-vdW-DF2": 1.7}, {"member": "GaAlSb2 (P-4m2)", "note": "HSE06's value rests on elemental Fe, and a hybrid is poorly suited to a magnetic metal.", "r²SCAN+rVV10": 1.72, "HSE06": 0.98, "rev-vdW-DF2": 1.83}, {"member": "GaAs (F-43m)", "note": "HSE06's value rests on elemental Fe, and a hybrid is poorly suited to a magnetic metal.", "r²SCAN": 1.6, "HSE06": 1.02, "rev-vdW-DF2": 1.8}, {"member": "Ga7AlAs8 (F-43m)", "note": "HSE06's value rests on elemental Fe, and a hybrid is poorly suited to a magnetic metal.", "r²SCAN": 1.61, "HSE06": 1.01, "rev-vdW-DF2": 1.8}, {"member": "Ga3AlAs4 (P-43m)", "note": "HSE06's value rests on elemental Fe, and a hybrid is poorly suited to a magnetic metal.", "r²SCAN": 1.56, "HSE06": 0.93, "rev-vdW-DF2": 1.79}, {"member": "GaAlAs2 (P-4m2)", "note": "HSE06's value rests on elemental Fe, and a hybrid is poorly suited to a magnetic metal.", "r²SCAN": 1.62, "HSE06": 0.97, "rev-vdW-DF2": 1.81}, {"member": "ZnInGaO4 (R3m)", "note": "The charge in mid-gap is 0 in r²SCAN, 0 in HSE06, +1 in rev-vdW-DF2. HSE06's value rests on elemental Fe, and a hybrid is poorly suited to a magnetic metal.", "r²SCAN": 1.23, "HSE06": 0.64, "rev-vdW-DF2": 1.42}, {"member": "GaP (F-43m)", "note": "HSE06's value rests on elemental Fe, and a hybrid is poorly suited to a magnetic metal.", "r²SCAN": 1.42, "HSE06": 0.86, "rev-vdW-DF2": 1.52}, {"member": "Ga3AlP4 (P-43m)", "note": "HSE06's value rests on elemental Fe, and a hybrid is poorly suited to a magnetic metal.", "r²SCAN": 1.55, "HSE06": 0.95, "rev-vdW-DF2": 1.69}, {"member": "GaAl3P4 (P-43m)", "note": "The charge in mid-gap is 0 in r²SCAN, −1 in HSE06, 0 in rev-vdW-DF2. HSE06's value rests on elemental Fe, and a hybrid is poorly suited to a magnetic metal.", "r²SCAN": 1.65, "HSE06": 1.19, "rev-vdW-DF2": 1.89}, {"member": "GaN (P6_3mc)", "note": "HSE06's value rests on elemental Fe, and a hybrid is poorly suited to a magnetic metal.", "r²SCAN": 1.6, "HSE06": 1.12, "rev-vdW-DF2": 2.02}, {"member": "Ga2O3 (C2/m)", "note": "HSE06's value rests on elemental Fe, and a hybrid is poorly suited to a magnetic metal.", "r²SCAN": 1.26, "HSE06": 0.61, "rev-vdW-DF2": 1.84}, {"member": "Ga2O3 (R-3c)", "note": "HSE06's value rests on elemental Fe, and a hybrid is poorly suited to a magnetic metal. It has no larger supercell.", "r²SCAN": 1.27, "HSE06": 0.62, "rev-vdW-DF2": 1.84}, {"member": "GaAl7N8 (Cm)", "note": "HSE06's value rests on elemental Fe, and a hybrid is poorly suited to a magnetic metal.", "r²SCAN": 1.6, "HSE06": 1.11, "rev-vdW-DF2": 2.0}], "agreement": {"margin": 0.1, "all methods": {"on_each_member's_sign": {"agree": 14, "disagree": 0}, "on_each_pair's_order": {"agree": 23, "disagree": 4, "too_close_to_tell": 52}}, "HSE06 against rev-vdW-DF2": {"on_each_member's_sign": {"agree": 13, "disagree": 0}, "on_each_pair's_order": {"agree": 30, "disagree": 4, "too_close_to_tell": 44}, "mean_difference": -0.865, "mean_absolute_difference_as_percent_of_the_mean_size": 48.3, "mean_absolute_difference_in_changes_between_members_as_percent_of_their_mean_size": 102.1}, "r²SCAN against rev-vdW-DF2": {"on_each_member's_sign": {"agree": 12, "disagree": 0}, "on_each_pair's_order": {"agree": 20, "disagree": 4, "too_close_to_tell": 42}, "mean_difference": -0.287, "mean_absolute_difference_as_percent_of_the_mean_size": 16.1, "mean_absolute_difference_in_changes_between_members_as_percent_of_their_mean_size": 94.4}, "r²SCAN+rVV10 against rev-vdW-DF2": {"on_each_member's_sign": {"agree": 2, "disagree": 0}, "on_each_pair's_order": {"agree": 1, "disagree": 0}, "mean_difference": -0.11, "mean_absolute_difference_as_percent_of_the_mean_size": 6.2, "mean_absolute_difference_in_changes_between_members_as_percent_of_their_mean_size": 0.0}}}]}